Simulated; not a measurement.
{"film": "amorphous LaAlO₃", "gas": "He", "method": "Plane-wave PAW DFT in VASP 6.6.1, at Γ, in fixed periodic cells with one neutral molecule or atom of the gas. The learned potential PET-MAD-S 1.6, with D3, proposed the sites and paths, and chose the optimiser's steps. Any structure here was then relaxed on r²SCAN+rVV10's own forces, with a cutoff of 400 eV and VASP's standard PAW datasets for most non-metals. Those settings also gave the vibrations, and leave multiple bonds such as N₂'s about 1% too long. Energies are single points at those structures, with more accurate datasets and a cutoff of 600 eV, in r²SCAN+rVV10, rev-vdW-DF2, PBE0-D3(BJ) and r²SCAN. The last lacks long-range dispersion, and any of them may prefer another site or path than the first's. Spin is assumed to be absent. Energies have no zero-point or thermal term, unless they say so.", "cells": "The film is modelled by 6 periodic cells, with no surface, which were chosen from 8 for a low energy and a wide gap. First the learned potential PET-MAD-S 1.6 quenched them from the melt at a median of about 60 K/ps, with springs to keep hot anions from pairing. r²SCAN, in an earlier build of our DFT code, then aged each by keeping whichever of over 100 local disturbances lowered it, and r²SCAN+rVV10 relaxed it to zero stress. This case tried 5 of them, with their atoms relaxed again in VASP.", "check_against_measurements": "This case has no verdict of its own. r²SCAN+rVV10's medians, with zero-point energy, were compared with measurements by marks that were set beforehand. Plain, melt-quenched amorphous SiO₂ passes, against silica glass. For He, Ne, H₂, O₂, Ar and N₂ the barriers to diffusion are off by 0.11 eV (14%) on average, and the permeabilities, at 200 to 1,000 °C, by a factor of 5. With Kr too, the permeabilities' activation energies are off by 0.16 eV (19%). Ar's barriers are too high, and O₂'s and N₂'s too low. SiO₂ of ordinary density that was built by bond switching is too open: its permeabilities are about 30 times too high, and their activation energies just miss their mark of 25%. A looser set of four barriers to diffusion, whose real films may differ from these cells, is off by 44%, and misses its mark of 35%. He's in amorphous ZrSiO₄ is within 1%, and water's is too low by under 10% in SiO₂ and by about a quarter in porous SiCOH, but H₂'s in hydrogenated carbon is six times too high. Against membranes that probably have pores or defects, with no mark, the activation energies of He and H₂ in SiC:H are six to eight times too high, and in the most methylated SiCOH, He's is about 20% too high and CO₂'s a third of the measured one. So a deposited film may pass a gas far more easily than these cells do.", "known_errors": "These are of the barrier to permeation in r²SCAN+rVV10, with percentages of the values' mean size. A case's cells scatter by 0.42 eV (37%) on average, as a standard deviation, so a median of five is itself rough. In cells of 22 films, nearly all of light elements, eight k-points or single points in a second code (our DFT code) each moved it by under 0.01 eV (under 1%) on average. Relaxing at the final settings moved it by 0.02 eV (1%), mostly through one cell that fell by a fifth. In the learned potential, eight copies of the cell with one molecule lowered it by 0.04 eV (3%) on average, and by up to 0.12 eV, in the 20 that converged. A harder search from another seed gave the same value, to 0.03 eV, in 24 of 28 cells, a lower one in two, a higher one in one, and no path in one. ", "film_alone": {"atoms_in_a_cell": {"Al": 21, "La": 21, "O": 63}, "density_g_per_cm3": 4.96, "median_gap_at_Γ_eV": {"r²SCAN+rVV10": 4.14, "rev-vdW-DF2": 3.63, "PBE0-D3(BJ)": 6.0, "r²SCAN": 4.22}}, "definitions": "A cell's path is the lowest that was found on which the gas can go on without end, in any one direction, through the periodic film. A window is a narrow place between two voids, and a top is a maximum of the energy along a path. The barrier to permeation is the highest top's energy minus the free gas's, and is negative where the whole path lies below that. The barrier to diffusion is that top's energy minus the cell's lowest site's, for a gas that has come to equilibrium among the sites. The gas has to stay whole, with no new covalent bond, though it may bind to a metal's ion, and H₂O, NH₃, HF and H₂ to any cation. Nothing here includes pinholes, cracks, grain boundaries, pores wider than a cell or transport after a reaction, any of which can carry far more in a real film. The potential searched the windows, dropping any hop in which the gas reacts, and it alone shows that a path joins up. DFT converged those of its tops that could be the highest, and their rivals, and then relaxed to both sides of the highest. A ring is a loop of the film's bonds at that top. The gas is followed in straight lines from the top to the minima on both sides, and may cross the smallest ring well before or after the top, which counts only if that ring is still whole. A larger ring is also named if one was found around the gas at the top. A top's lowest vibration is taken for the one along the path, and is left out. The gas's vibrations are harmonic, with the film held. One whose force constant is negative or under 0.05 eV/Å² is listed as soft, and is raised to that wherever it's used. The film's strain energy is that of its atoms as they stand, with the gas taken away, minus the relaxed film's. Two of the film's atoms count as bonded up to 0.33 Å beyond their covalent radii's sum, but not a metal to a metal, Si or Ge, nor two cations that only share an edge. A bond is listed as broken or made only if their distance also changes by more than 0.5 Å.", "cells_with_a_value": 5, "doubts": ["Some of these results are doubtful; see the notes after them."], "median_barrier_to_permeation_eV": {"r²SCAN+rVV10": 1.2, "rev-vdW-DF2": 1.21, "PBE0-D3(BJ)": 1.18, "r²SCAN": 1.26}, "methods_with_dispersion_agree_on_that": {"on_the_sign": true, "spread_eV": 0.03, "as_a_percent_of_r²SCAN+rVV10's": 3}, "median_barrier_to_diffusion_eV": {"r²SCAN+rVV10": 0.99, "rev-vdW-DF2": 0.95, "PBE0-D3(BJ)": 0.98, "r²SCAN": 0.99}, "r²SCAN+rVV10's_medians_with_the_gas's_zero-point_energy_eV": {"permeation": 1.26, "diffusion": 1.0}, "rough_permeability": {"about": "By transition-state theory at each cell's highest top alone: (kT/h) × (q_top/q_gas) × exp(−E/kT) × L²/(3V) ÷ RT. E is the barrier to permeation with no zero-point energy, L the path's repeat and V the cell's volume. q_top is the partition function of the gas's vibrations there, less the lowest, and q_gas the free ideal gas's in a unit volume, both from the bottoms of their wells. Every method takes r²SCAN+rVV10's vibrations. For a dilute gas, the flux through a film is this times the difference in pressure, divided by the thickness. It leaves out other paths and tops, tunnelling, the film's own motion and any change in the film on heating. It's therefore uncertain by a power of ten at best, and by many where the barrier is high, the film is cold or the cells differ.", "median_log10_of_mol_per_m_s_Pa": {"25 °C": {"r²SCAN+rVV10": -34.2, "rev-vdW-DF2": -34.5, "PBE0-D3(BJ)": -33.9, "r²SCAN": -35.2}, "200 °C": {"r²SCAN+rVV10": -26.5, "rev-vdW-DF2": -26.7, "PBE0-D3(BJ)": -26.3, "r²SCAN": -27.2}, "400 °C": {"r²SCAN+rVV10": -22.6, "rev-vdW-DF2": -22.7, "PBE0-D3(BJ)": -22.5, "r²SCAN": -23.1}}, "r²SCAN+rVV10's_in_each_cell": {"25 °C": [-35.2, -34.2, -32.6, -31.0, -38.0], "200 °C": [-27.1, -26.5, -25.5, -24.5, -29.0], "400 °C": [-23.0, -22.6, -22.0, -21.2, -24.4]}}, "by_cell": {"cell 1": {"search": "The potential tried 73 windows and relaxed 44 hops among 38 sites, in 18,840 force calls. The path repeats after 11.4 Å. DFT was run at 2 of its 5 tops, and at 5 of rival paths.", "highest_top": {"energy_above_the_free_gas_eV": {"r²SCAN+rVV10": 1.25, "rev-vdW-DF2": 1.35, "PBE0-D3(BJ)": 1.21, "r²SCAN": 1.3}, "r²SCAN+rVV10": {"it_is": "the highest of a few structures that were relaxed across the path, as no saddle converged near the proposed one", "zero-point_energy_above_the_free_gas's_eV": 0.06, "gas's_wavenumbers_per_cm": [350, 660], "nearest_contacts_Å": "He···O 2.15, He···O 2.17, He···O 2.41, He···La 2.43, He···La 2.46, He···Al 2.55", "gas's_Bader_charge": -0.04, "from_its_centre_to_the_untouched_film's_nearest_atom_Å": 1.21, "film's_largest_move_Å": "O 1.24", "film's_strain_energy_eV": 0.44, "part_of_that_which_stays_once_the_film_is_relaxed_without_the_gas_eV": 0.04, "film's_bonds_changed": {"broken": {"La–O": 1}, "made": {"La–O": 1}}, "film's_atoms_within_4_Å_of_that_centre": "O 0.30 -2.11 -0.22; O -0.27 2.09 -0.51; O -2.39 0.16 0.32; La 1.88 1.31 -0.78; La 0.61 -0.83 2.23; Al -1.74 1.83 0.36; O 2.49 0.33 1.28; La -1.88 -1.63 -1.52; O 2.12 -0.63 -1.96; Al 1.17 -2.09 -1.82; O -1.63 -0.70 3.01; Al -2.96 -0.42 1.88; O -1.65 2.48 1.95; O 0.55 1.20 3.38; O -0.15 -2.04 -3.04; O -2.70 0.63 -2.78; O -2.96 2.52 -0.75"}}, "barrier_to_diffusion_eV": {"r²SCAN+rVV10": 1.09, "rev-vdW-DF2": 1.14, "PBE0-D3(BJ)": 1.03, "r²SCAN": 1.07}, "the_step_across_that_top_in_r²SCAN+rVV10": {"gas's_move_Å": 4.7, "film's_largest_move_Å": 0.9, "smallest_ring_found_that_the_gas_passes_through": "AlLa₃O₄", "top_above_the_minima_on_its_two_sides,_at_the_relaxations'_settings_eV": [0.51, 1.04]}}, "cell 2": {"search": "The potential tried 71 windows and relaxed 36 hops among 34 sites, in 16,064 force calls. The path repeats after 11.4 Å. DFT was run at 2 of its 8 tops, and at 0 of rival paths.", "highest_top": {"energy_above_the_free_gas_eV": {"r²SCAN+rVV10": 1.2, "rev-vdW-DF2": 1.21, "PBE0-D3(BJ)": 1.18, "r²SCAN": 1.26}, "r²SCAN+rVV10": {"it_is": "a converged saddle", "zero-point_energy_above_the_free_gas's_eV": 0.06, "gas's_wavenumbers_per_cm": [350, 680], "nearest_contacts_Å": "He···O 2.18, He···O 2.30, He···La 2.34, He···Al 2.40, He···O 2.58, He···O 2.61", "gas's_Bader_charge": -0.04, "from_its_centre_to_the_untouched_film's_nearest_atom_Å": 1.2, "film's_largest_move_Å": "O 1.00", "film's_strain_energy_eV": 0.53, "film's_bonds_changed": {"broken": {"La–O": 1}}, "film's_atoms_within_4_Å_of_that_centre": "O 2.16 0.22 0.16; O -2.11 0.03 0.92; La -1.81 0.08 -1.48; Al 1.64 -0.15 1.75; O 0.19 1.43 -2.13; O 0.12 -1.05 2.39; Al -1.50 -1.46 1.60; O -0.19 -1.58 -2.13; La 2.06 -1.20 -1.79; O -1.45 -2.72 0.36; O 1.35 1.45 2.50; La 2.17 2.36 -1.12; O 0.39 3.53 0.45; O -2.11 2.82 -0.67; Al 0.59 2.99 2.10; O 2.63 -1.38 2.58"}}, "barrier_to_diffusion_eV": {"r²SCAN+rVV10": 0.99, "rev-vdW-DF2": 0.95, "PBE0-D3(BJ)": 0.98, "r²SCAN": 0.99}, "the_step_across_that_top_in_r²SCAN+rVV10": {"gas's_move_Å": 4.4, "film's_largest_move_Å": 0.2, "smallest_ring_found_that_the_gas_passes_through": "Al₂La₂O₄", "top_above_the_minima_on_its_two_sides,_at_the_relaxations'_settings_eV": [0.99, 0.59]}}, "cell 3": {"search": "The potential tried 72 windows and relaxed 21 hops among 24 sites, in 11,111 force calls. The path repeats after 11.3 Å. DFT was run at 5 of its 8 tops, and at 0 of rival paths.", "highest_top": {"energy_above_the_free_gas_eV": {"r²SCAN+rVV10": 1.08, "rev-vdW-DF2": 1.14, "PBE0-D3(BJ)": 1.07, "r²SCAN": 1.14}, "r²SCAN+rVV10": {"it_is": "a converged saddle", "zero-point_energy_above_the_free_gas's_eV": 0.08, "gas's_wavenumbers_per_cm": [540, 730], "nearest_contacts_Å": "He···O 2.20, He···O 2.24, He···Al 2.25, He···La 2.25, He···O 2.26, He···Al 2.46", "gas's_Bader_charge": -0.05, "from_its_centre_to_the_untouched_film's_nearest_atom_Å": 2.04, "film's_largest_move_Å": "O 0.18", "film's_strain_energy_eV": 0.14, "film's_bonds_changed": "none", "film's_atoms_within_4_Å_of_that_centre": "O -1.26 1.58 -0.86; O 0.22 1.34 1.78; Al -1.29 1.60 0.91; La 0.74 -1.94 -0.86; O 1.78 -0.90 1.05; Al -1.71 0.06 -1.77; O -1.84 -1.44 -0.86; Al 1.87 0.80 1.53; O -0.21 -0.35 -2.65; O -2.41 0.46 1.58; La 1.05 1.82 -2.45; O 2.70 1.80 0.31; O -0.60 -3.09 1.53; O 2.68 0.20 -2.39; La -1.03 -0.15 3.46; O -1.96 3.14 1.42"}}, "barrier_to_diffusion_eV": {"r²SCAN+rVV10": 0.88, "rev-vdW-DF2": 0.88, "PBE0-D3(BJ)": 0.86, "r²SCAN": 0.88}, "the_step_across_that_top_in_r²SCAN+rVV10": {"gas's_move_Å": 2.7, "film's_largest_move_Å": 0.2, "smallest_ring_found_that_the_gas_passes_through": "Al₃LaO₄", "top_above_the_minima_on_its_two_sides,_at_the_relaxations'_settings_eV": [0.46, 0.36]}}, "cell 4": {"search": "The potential tried 73 windows and relaxed 34 hops among 28 sites, in 17,232 force calls. The path repeats after 11.4 Å. DFT was run at 2 of its 6 tops, and at 4 of rival paths.", "highest_top": {"energy_above_the_free_gas_eV": {"r²SCAN+rVV10": 1.0, "rev-vdW-DF2": 1.07, "PBE0-D3(BJ)": 0.97, "r²SCAN": 1.06}, "r²SCAN+rVV10": {"it_is": "a converged saddle", "zero-point_energy_above_the_free_gas's_eV": 0.07, "gas's_wavenumbers_per_cm": [340, 720], "nearest_contacts_Å": "He···O 2.08, He···O 2.15, He···Al 2.32, He···O 2.40, He···O 2.53, He···Al 2.64", "gas's_Bader_charge": -0.04, "from_its_centre_to_the_untouched_film's_nearest_atom_Å": 1.79, "film's_largest_move_Å": "O 0.33", "film's_strain_energy_eV": 0.26, "film's_bonds_changed": "none", "film's_atoms_within_4_Å_of_that_centre": "O 1.82 0.25 -0.98; O -1.95 -0.32 0.83; Al -1.02 0.55 2.01; O -0.12 -1.64 -1.75; O 0.11 1.85 1.72; Al 1.61 -1.41 -1.54; La 0.91 2.50 -0.49; O -0.04 -0.70 2.80; La -2.50 -1.00 -1.29; O -0.43 1.97 -2.54; La -0.78 -2.84 1.57; Al 3.45 0.36 -0.42; O 2.45 -2.55 -0.52; O -3.19 1.21 -1.86; Al -0.59 -3.28 -2.14; La 1.58 0.82 3.57"}}, "barrier_to_diffusion_eV": {"r²SCAN+rVV10": 0.89, "rev-vdW-DF2": 0.92, "PBE0-D3(BJ)": 0.88, "r²SCAN": 0.88}, "the_step_across_that_top_in_r²SCAN+rVV10": {"gas's_move_Å": 6.0, "film's_largest_move_Å": 0.2, "smallest_ring_found_that_the_gas_passes_through": "Al₂La₂O₄", "top_above_the_minima_on_its_two_sides,_at_the_relaxations'_settings_eV": [0.89, 0.5]}}, "cell 5": {"search": "The potential tried 74 windows and relaxed 46 hops among 38 sites, in 24,913 force calls. The path repeats after 11.0 Å. DFT was run at 4 of its 6 tops, and at 10 of rival paths.", "highest_top": {"energy_above_the_free_gas_eV": {"r²SCAN+rVV10": 1.41, "rev-vdW-DF2": 1.47, "PBE0-D3(BJ)": 1.37, "r²SCAN": 1.46}, "r²SCAN+rVV10": {"it_is": "the highest of a few structures that were relaxed across the path, as no saddle converged near the proposed one", "zero-point_energy_above_the_free_gas's_eV": 0.07, "gas's_wavenumbers_per_cm": [460, 720], "nearest_contacts_Å": "He···O 2.09, He···O 2.17, He···O 2.17, He···Al 2.17, He···La 2.39, He···O 2.41", "gas's_Bader_charge": -0.06, "from_its_centre_to_the_untouched_film's_nearest_atom_Å": 1.83, "film's_largest_move_Å": "O 0.27", "film's_strain_energy_eV": 0.28, "film's_bonds_changed": "none", "film's_atoms_within_4_Å_of_that_centre": "O 1.87 -0.92 0.05; O -1.79 0.11 -1.22; O -1.25 0.25 1.76; Al 1.65 -0.02 -1.42; La -0.90 2.22 0.03; O 0.82 1.51 -1.70; La -1.90 -1.67 0.63; O 0.59 -1.02 -2.45; La 1.08 -0.29 2.48; O 0.92 1.99 1.80; Al -1.10 -0.51 -2.68; O -0.14 -2.32 2.32; O -0.97 -3.51 -0.42; O 3.20 0.77 -1.75; La 0.99 -3.21 -1.78; Al 2.38 2.83 1.27; Al 0.40 1.98 -3.38; O 2.14 3.34 -0.36"}}, "barrier_to_diffusion_eV": {"r²SCAN+rVV10": 1.24, "rev-vdW-DF2": 1.28, "PBE0-D3(BJ)": 1.2, "r²SCAN": 1.23}, "the_step_across_that_top_in_r²SCAN+rVV10": {"gas's_move_Å": 3.4, "film's_largest_move_Å": 0.4, "smallest_ring_found_that_the_gas_passes_through": "AlLa₂O₃", "larger_ring_found_around_the_gas_at_the_top": "Al₂La₂O₄", "top_above_the_minima_on_its_two_sides,_at_the_relaxations'_settings_eV": [0.64, 0.73]}}}, "notes_on_the_results": {"doubts": ["In cell 3, 2 of r²SCAN+rVV10's relaxations to a site didn't converge, so a lower site may have been missed."]}, "run_times": ["r²SCAN+rVV10 relaxation and vibrations of the free gas, in VASP (1 atoms): 45 s on 16 vCPUs (AMD EPYC).", "single points in r²SCAN+rVV10, then rev-vdW-DF2, then r²SCAN, then PBE0-D3(BJ), in VASP, 16 runs (1 to 106 atoms): 185 to 10,123 s each on 16 vCPUs (AMD EPYC).", "r²SCAN+rVV10 relaxation of the film alone, in VASP, 7 runs (105 atoms): 484 to 6,739 s each on 16 vCPUs (AMD EPYC, Intel Xeon).", "the search for sites and paths with the learned potential PET-MAD-S 1.6, 5 runs (106 atoms): 948 to 3,385 s each on 16 vCPUs (AMD EPYC, Intel Xeon).", "r²SCAN+rVV10 relaxation of the gas at a site, in VASP, 20 runs (106 atoms): 388 to 8,989 s each on 16 vCPUs (AMD EPYC, Intel Xeon).", "r²SCAN+rVV10 search for the saddle at a top, in VASP, 34 runs (106 atoms): 771 to 5,789 s each on 16 vCPUs (AMD EPYC, Intel Xeon).", "r²SCAN+rVV10 relaxations from both sides of the highest top, in VASP, 5 runs (106 atoms): 3,802 to 9,327 s each on 16 vCPUs (AMD EPYC, Intel Xeon).", "single points in r²SCAN+rVV10, in VASP, 10 runs (105 atoms): 574 to 3,862 s each on 16 vCPUs (AMD EPYC, Intel Xeon).", "r²SCAN+rVV10 vibrations of the gas in the held film, in VASP, 10 runs (106 atoms): 746 to 1,361 s each on 16 vCPUs (AMD EPYC, Intel Xeon)."]}